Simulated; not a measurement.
{"formula": "MnAl2(PO4)2F2·5H2O", "space_group": "P-1", "property": "magnetic ground state among collinear orders", "method": {"name": "r²SCAN+U (U = 1.7 eV on Mn)", "program": "dft", "known_error": "On oxides and halides with a U in our tests, it told rightly whether a magnet has a net moment or is an antiferromagnet in 158 of 184, missed measured ordered moments by 0.3 μB on average, and gave an order to 10 of 11 that really have none. Its competing phases and elements may have used any of our builds. Put on one zero, their energies agreed within 0.13 meV per atom in nine of ten, but about one magnetic run in fifty ended in another state."}, "notes": ["The moments are spins alone, and a site's is that within a sphere whose radius is about 0.4 of its atom's shortest bond.", "A label such as O5 counts that element's sites, in the structure's order.", "In our tests on oxides of divalent Mn or Ni, the gap in r²SCAN with a U was mostly too narrow, by up to 1.8 eV."], "caution": "Some of these results are doubtful; see the notes after them.", "values": {"magnetic_order": "ferromagnetic", "kind_of_order_is_decided_in_this_method": false, "net_moment_μB_per_formula_unit": 5.0, "magnetisation_T": 0.21, "site_moments_μB": {"Mn": 4.27, "O5": 0.04}, "list_of_orders": [{"order": "spins opposed in none of the Mn–Mn pairs at 3.33 Å, all at 4.84 Å, all at 7.96 Å and none at 8.23 Å", "energy_meV_per_magnetic_atom": -0.6}, {"order": "spins opposed in none of the Mn–Mn pairs at 3.33 Å, all at 4.84 Å, none at 7.96 Å and all at 8.23 Å", "energy_meV_per_magnetic_atom": -0.6}, {"order": "spins opposed in none of the Mn–Mn pairs at 3.33 Å, all at 4.84 Å, none at 7.96 Å and none at 8.23 Å", "energy_meV_per_magnetic_atom": -0.6}, {"order": "spins opposed in none of the Mn–Mn pairs at 3.33 Å, all at 4.84 Å, all at 7.96 Å and all at 8.23 Å", "energy_meV_per_magnetic_atom": -0.6}, {"order": "parallel spins", "energy_meV_per_magnetic_atom": 0}, {"order": "spins opposed in all of the Mn–Mn pairs at 3.33 Å, none at 4.84 Å, none at 7.96 Å and all at 8.23 Å", "energy_meV_per_magnetic_atom": 0.3}]}, "structure": {"cell": {"a": 6.052, "b": 9.697, "c": 9.849, "alpha": 97.16, "beta": 99.47, "gamma": 93.12}, "sites": [["Mn", "2i", 0.1503, 0.5934, 0.4113], ["Al", "1a", 0, 0, 0], ["Al", "1e", 0.5, 0.5, 0], ["Al", "2i", 0.3158, 0.2828, 0.2064], ["H", "2i", 0.0118, 0.1517, 0.809], ["H", "2i", 0.0142, 0.1954, 0.4261], ["H", "2i", 0.11, 0.3708, 0.8235], ["H", "2i", 0.1289, 0.6424, 0.1312], ["H", "2i", 0.2127, 0.0554, 0.8028], ["H", "2i", 0.2258, 0.7797, 0.6379], ["H", "2i", 0.389, 0.0854, 0.3376], ["H", "2i", 0.4055, 0.2226, 0.4539], ["H", "2i", 0.4148, 0.9089, 0.1589], ["H", "2i", 0.5005, 0.1534, 0.7054], ["P", "2i", 0.2069, 0.7295, 0.892], ["P", "2i", 0.4168, 0.4348, 0.6681], ["O", "2i", 0.018, 0.3114, 0.2041], ["O", "2i", 0.0465, 0.6684, 0.2082], ["O", "2i", 0.061, 0.0598, 0.8269], ["O", "2i", 0.1308, 0.7871, 0.5482], ["O", "2i", 0.1943, 0.4679, 0.5834], ["O", "2i", 0.1984, 0.8669, 0.9872], ["O", "2i", 0.2697, 0.6205, 0.9896], ["O", "2i", 0.3273, 0.1756, 0.3599], ["O", "2i", 0.3849, 0.4191, 0.8164], ["O", "2i", 0.3825, 0.7459, 0.7976], ["O", "2i", 0.3944, 0.4486, 0.3289], ["O", "2i", 0.4868, 0.0699, 0.7508], ["O", "2i", 0.4918, 0.6975, 0.3986], ["F", "2i", 0.2356, 0.1171, 0.0947], ["F", "2i", 0.3108, 0.3737, 0.0545]], "relaxed_in": "r²SCAN+U (U = 1.7 eV on Mn)", "starting_structure": "a calculated one from the Alexandria database"}, "ground_state": {"method": "r²SCAN+U", "program": "dft", "energy_above_hull_meV_per_atom": 0}, "notes_on_the_results": {"notes": ["By their coarse meshes of k-points, the list's energies can be several meV off.", "The lowest orders that were compared lie within 1 meV per magnetic atom of each other, so in this method the crystal would order only below about 10 K, if at all, unless other pairs of spins couple more strongly.", "The magnetic order is undecided, since the lowest states are too close to rank with confidence. One of them has opposed spins and no net moment, and the values are for another.", "No state is clearly lower than this one, of those found from 16 collinear starts. The list's distances and energies, per Mn, are from rougher runs with fewer k-points, on the structure relaxed from parallel spins. With the full k-points, and relaxed only where that promised a gain, the best other state lies 0.6 meV per Mn lower. That is so slight that parallel spins are shown by convention. The gap depends on the order: in r²SCAN+U and on the same k-points, another state, with opposed spins and no net moment, has a gap that is 0.21 eV wider. In the rougher runs, an opposed order at +0.3 meV per Mn has a gap in r²SCAN+U that is 0.31 eV wider than parallel spins'. The list leaves out further states, from 0.0 up."]}}